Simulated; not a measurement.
{"formula": "Rb2ZrTeS2", "space_group": "Cmcm", "property": "spin–orbit splittings at the band edges", "method": {"name": "r²SCAN with spin–orbit coupling", "program": "dft", "known_error": "In our tests on 11 semiconductors with no atom heavier than tellurium, r²SCAN's split-off energies were typically 5% under the measured ones (in Carrier and Wei, arXiv:cond-mat/0403409), while its gaps are usually too narrow, and its spin splittings have had only one test against measurement (Sakano et al., arXiv:1205.3005)."}, "notes": ["The bands, and so the gap, were made self-consistent with spin–orbit coupling, with no atom moved.", "The crystal has an inversion, which with time reversal keeps every level twofold, so no band's spins are split.", "Coordinates of k are in the reciprocal axes of the conventional cell.", "The remaining notes are on the crystal's structure and ground state.", "The gap in r²SCAN+rVV10 is typically 20 to 30% too narrow, by our tests."], "values": {"r²SCAN_gap_without_the_coupling_eV": 1.53, "r²SCAN_gap_with_the_coupling_eV": 1.48, "valence_top_at": "zone-boundary point k = (1, 0, 0)", "conduction_bottom_at": "zone-boundary point k = (1, 0, 0)", "valence_spin_splitting_meV": 0, "valence_spin_splitting_coefficient_α_eV_Å": 0, "conduction_spin_splitting_meV": 0, "conduction_spin_splitting_coefficient_α_eV_Å": 0}, "structure": {"cell": {"a": 12.032, "b": 9.574, "c": 6.841}, "sites": [["Rb", "8g", 0.1669, 0.1841, 0.25], ["Zr", "4c", 0, 0.5727, 0.25], ["Te", "4c", 0, 0.8563, 0.25], ["S", "8e", 0.3576, 0, 0]], "relaxed_in": "r²SCAN+rVV10", "starting_structure": "a guess, made by putting other elements into another crystal's structure, and relaxing or resizing it with learned potentials"}, "ground_state": {"method": "r²SCAN+rVV10", "program": "dft", "energy_above_hull_meV_per_atom": 0, "magnetic_order": "none"}, "notes_on_the_results": {"notes": ["Without the coupling, neither edge is a threefold level that lies clear of the other bands, so no split-off energy is given."]}, "run_times": {"this_property": ["r²SCAN single point, 2 runs (12 atoms): 8 s (24 k-points) and 16 s (90 k-points) on 4 vCPUs (Intel Xeon).", "r²SCAN single point with band energies (12 atoms, 24 k-points, bands at 58 k-points): 10 s on 16 vCPUs (Intel Xeon).", "r²SCAN single point with band energies (12 atoms, 24 k-points, bands at 4 k-points): 9 s on 4 vCPUs (Intel Xeon).", "r²SCAN+SOC single point with band energies (12 atoms, 24 k-points, with a search for the band edges over many further k-points): 16 s on 16 vCPUs (Intel Xeon).", "Together these used 9.1 vCPU-minutes."]}}